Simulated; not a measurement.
{"formula": "C26H22N2O10S2", "space_group": "P-1", "property": "band gap under pressure", "method": {"name": "r²SCAN+rVV10, from cells of slightly less and more volume with the shape and atoms relaxed, at 0 K", "program": "dft", "known_error": "In our tests of r²SCAN on nine mostly stiff crystals without moments, the gap's dE/d ln V was on average 1.0 eV from the measured one and its dE/dP 7 meV per GPa, though a soft crystal's error per GPa can be many times that."}, "notes": ["Its molecules, chains or layers are only weakly bound to one another, so the modulus, and any slope per GPa, is rough.", "The remaining notes are on the crystal's structure and ground state.", "In a crystal of molecules, the gap in r²SCAN+rVV10 was typically 35 to 45% narrower than by G₀W₀ in our tests."], "caution": "Some of these results are doubtful; see the notes after them.", "structure": {"cell": {"a": 7.289, "b": 7.767, "c": 11.084, "alpha": 86.52, "beta": 88.38, "gamma": 70.46}, "sites": [["C", "2i", 0.0023, 0.0823, 0.4788], ["C", "2i", 0.0514, 0.2943, 0.3182], ["C", "2i", 0.0848, 0.1136, 0.3626], ["C", "2i", 0.1199, 0.3282, 0.2054], ["C", "2i", 0.1939, 0.971, 0.2911], ["C", "2i", 0.2579, 0.0124, 0.1792], ["C", "2i", 0.2541, 0.8268, 0.8872], ["C", "2i", 0.281, 0.9501, 0.7976], ["C", "2i", 0.3364, 0.6399, 0.8727], ["C", "2i", 0.3848, 0.8883, 0.6928], ["C", "2i", 0.4115, 0.3686, 0.4295], ["C", "2i", 0.4447, 0.5763, 0.7696], ["C", "2i", 0.468, 0.7004, 0.6791], ["H", "2i", 0.0308, 0.5914, 0.6296], ["H", "2i", 0.0612, 0.7971, 0.4697], ["H", "2i", 0.0979, 0.4648, 0.1662], ["H", "2i", 0.1657, 0.8748, 0.9664], ["H", "2i", 0.2274, 0.8288, 0.3216], ["H", "2i", 0.2657, 0.2116, 0.0516], ["H", "2i", 0.3136, 0.5433, 0.9411], ["H", "2i", 0.344, 0.9101, 0.1198], ["H", "2i", 0.339, 0.2833, 0.5846], ["H", "2i", 0.4032, 0.9834, 0.6222], ["H", "2i", 0.4911, 0.5692, 0.242], ["O", "2i", 0, 0.2273, 0.8795], ["O", "2i", 0.1871, 0.284, 0.7045], ["O", "2i", 0.3043, 0.526, 0.437], ["O", "2i", 0.3328, 0.2175, 0.9047], ["O", "2i", 0.4295, 0.2382, 0.5162], ["N", "2i", 0.2191, 0.1876, 0.1388], ["S", "2i", 0.1909, 0.1883, 0.8226]], "relaxed_in": "r²SCAN+rVV10", "starting_structure": "a measured one from the Crystallography Open Database"}, "values": {"gap_slope_with_pressure_meV_per_GPa": -16.9, "gap_slope_with_log_volume_eV": 0.27, "least_direct_gap_slope_with_log_volume_eV": 0.09, "hydrostatic_bulk_modulus_GPa": 15.8}, "ground_state": {"method": "r²SCAN+rVV10", "program": "dft", "energy_above_hull_meV_per_atom": 207, "band_gap_eV": 2.63, "magnetic_order": "none"}, "notes_on_the_results": {"notes": ["With 2% less and more volume (steps of 0.02 in ln V), and the shape and atoms relaxed, the pressure changes by +0.34 and −0.29 GPa, which is a bulk modulus of 15.8 GPa. Each 1% of volume changes a by 0.62%, b by 0.20% and c by 0.20%, and the angles too.", "The r²SCAN+rVV10 gap changes by −6 meV when squeezed and by +5 meV when stretched, so dE/d ln V is 0.27 eV and dE/dP is −16.9 meV per GPa.", "The least direct gap changes by −2 meV when squeezed and by +2 meV when stretched, so its dE/d ln V is 0.09 eV and its dE/dP is −6.0 meV per GPa.", "A slope of under 1 eV in the volume is within the method's error, so even its sign is unsure."]}, "run_times": {"this_property": ["r²SCAN+rVV10 relaxation in a fixed cell, 11 runs (62 atoms, 75 k-points): from 47 s (1 step) to 3.4 min (6 steps) on 16 vCPUs, summing to 19 min.", "r²SCAN+rVV10 single point with band energies, 3 runs (62 atoms, 18 k-points): from 10 s (bands at 37 k-points) to 22 s (bands at 38 k-points) on 16 vCPUs, summing to 50 s.", "Together these used 5.2 vCPU-hours."]}}